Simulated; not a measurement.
{"title": "A matched pair for the selective deposition of Mo: MoCl₅, with EtOH as the inhibitor, on oxidised Co and on SiO₂", "precursor": "MoCl₅ [molybdenum pentachloride]", "inhibitor": "EtOH [ethanol]", "co-reactant": "H₂ [hydrogen]", "series": ["Selective deposition: MoCl₅ [molybdenum pentachloride], after EtOH [ethanol], on two surfaces. The first is each member in turn, and the second is amorphous SiO₂ with 4.1 OH per nm²", "Selective deposition: MoCl₅ [molybdenum pentachloride], after each inhibitor, on two surfaces. The first is wurtzite CoO(0001) with 5.7 bridging OH per nm² (a model of cobalt's native oxide), and the second is amorphous SiO₂ with 4.1 OH per nm²"], "method": "Plane-wave PAW DFT, on periodic slabs. Learned potentials quenched any glass and proposed the poses and paths, and r²SCAN+rVV10 refined the lowest, so it gives the structures, bond lengths and charges. The other functionals' energies are single points on those structures, with hybrids only where the slab has a gap. A lower pose or path may exist, and only a few sorts of first reaction were searched. On a layer those were up to three sorts at what is left of the surface, and one attack on the inhibitor.", "known_errors": "Such calculations failed our test of whether they predict a measured selectivity. A kinetic rule, which we fixed beforehand, turned their energies into a call of growth on one surface, on the other, or with no selectivity. It was right for 22 of 50 published cases (44%), where always saying “no selectivity” is right for 25. Of the 25 selective cases it got 6 and had 3 backwards, and it called 9 of the other 25 selective. Where all the functionals agreed it was right for 19 of 38. On 24 further cases it got 11, as does that same guess. This tests the slabs, the energies and that rule together, and says nothing of any one energy's accuracy. The simpler comparisons of rates that are given here weren't tested themselves, and neither they nor the methods' agreement should be read as a forecast of whether or where a film grows. Each surface is one small, ideal patch, which is taken to stay as it is. A rate is that of the most reactive site that was found, however scarce, so a face with few such sites can seem as reactive as one with many. Steps, grain boundaries, dirt, later reactions, the precursor's decomposition in the gas and the growth of nuclei are left out, so a ratio of first steps' rates isn't a film's selectivity. This method's transition states missed our check against measurements: r²SCAN+rVV10 put 18 of 19, mostly of small molecules on silicon and metals, lower against the gas than experiments do, and was off by 0.38 eV on average (76% of their mean size, or 3.7 decades in a rate at 250 °C), and rev-vdW-DF2 by 0.30 eV (59%). A second check judged r²SCAN+rVV10's mean errors by pass marks that we fixed beforehand. Its measurements are mostly of small molecules, and its desorptions mostly of weakly bound ones, near 200 K. The 55 free-energy barriers to desorption from metals were 22% off, mostly too high, which passes, but is no better than guessing one value for all (rev-vdW-DF2 was 30% off, mostly too low, and misses). Without Au and Ag r²SCAN+rVV10's error is 32%, which would miss. The 31 on bare oxides and graphite were 18% off, which passes (rev-vdW-DF2 was 29% off, and misses). The 20 prefactors of desorption were 1.5 decades off, mostly too high, which only just passes, but is no better than guessing one value for all. The 16 free-energy barriers to a first reaction on metals were 26% off, mostly too low, which misses (rev-vdW-DF2 was 26% off, mostly too low, and misses). The 14 free-energy barriers to a layer's decomposition on metals were 51% off, mostly too high, which misses, and is no better than guessing one value for all (rev-vdW-DF2 was 50% off, and misses). The worst was four times too high, in a perfect layer that left its fragments no free site, and 3 more layers gave no value. The 10 chances that a precursor reacts at a collision were 4.2 decades off, too high in 8, which misses, and is no better than guessing one value for all (rev-vdW-DF2 was 4.0 decades off, too high in 8, and misses). About half of those references are our estimates from the dose that saturates a face, whereas the calculation is for its best site. The 12 chances that H₂ or CH₄ reacts at a collision with a metal were 1.6 decades off, too high in 12, which passes (rev-vdW-DF2 was 1.0 decades off, too high in 10, and passes). The 43 full layers' densities were 27% off, which misses. On metals the outcome was right for 42 of 43 molecules that react on heating, and 18 of 27 that leave whole, which misses. Another 5 of its slowest cases hadn't ended. No rate was checked for a precursor of Mo, Ru or Hf, on a native oxide, or for any precursor on a layer. On the cobalt oxide, rev-vdW-DF2 and optB88-vdW nearly close the slab's gap (to 0.1 and 0.2 eV, against 0.9 in r²SCAN+rVV10 and 2.6 in HSE06-D3(BJ)), so their values there deserve less trust. For two layers' loss by heat they put the products 0.4 to 1.1 eV (18 to 36%) below r²SCAN+rVV10's, where HSE06-D3(BJ) put them 0.3 eV above. The SiO₂ slab isn't in its lowest form. The values here count from the slab as it was prepared, unless they say otherwise.", "definitions": "Energies are electronic ones, in eV, with no zero-point term. A binding energy, a top and a reaction energy count from the surface and the molecule apart, and are negative where they lie lower. A reaction's top is its highest saddle, or what stands in for one, and its products may lie higher still. Its barrier is that top above the whole molecule's bound state, as it's given. No barrier was searched between that state and the gas or a path's start, so the desorption barrier is taken as the binding's size. A reaction's values are those of the site where its path was followed, and its product may lie lower at another. A table of the fastest reaction's rates takes each method's own fastest at each temperature. But on a layer each reaction's way in from the gas was followed too, and gives the top where it's the harder step. A layer's loss counts from the intact layer, with any co-reactant apart. It's that of one of the better-held molecules, so a weaker one may go sooner, and the last ones later. A method that has no value for it is given r²SCAN+rVV10's in the fates. Those and the uptakes are a freshly dosed layer's, before any co-reactant. A star marks what is bound to the surface, and ·H a molecule or ligand that has taken up a hydrogen.", "rates": {"about": "Rates are by transition-state theory, from each named method's energies on r²SCAN+rVV10's structures, with a value for each temperature. The spread is the range of the methods' logarithms. rev-vdW-DF2 and optB88-vdW are close kin, so their agreement shows little. Gases are ideal, with their translation, rigid rotation, symmetry number and spin. Calculated vibrations are r²SCAN+rVV10's harmonic ones, of the whole molecule and of the surface's light atoms that it engages. A small imaginary one counts as real, and any under 50 cm⁻¹ is raised to that. Vibrations from the clean face are r²SCAN+rVV10's harmonic ones for the same sort of state without the inhibitor, so they leave out any entropy that crowding takes. Estimated vibrations come from a rule of ours, which turns a gas's rigid motions into soft vibrations and is fitted to calculated ones, so their prefactors are only typical ones. On 919 calculated states, most of them outside that fit, it misses the free energy's thermal part by 12% on average (about 13-fold in a rate at 280 °C), and by far more with bulky ligands, so it's shifted to match a like calculated state where there is one. Every site is taken to cover 0.2 nm², to match the calculated one, to ignore its neighbours and to trap each molecule that strikes it while it's empty. Desorption follows from that by detailed balance. “At once” marks a constant over kT/h, about 10¹³ s⁻¹, where this theory fails and no spread is given. A reaction's rate is how fast an unreacted site is converted for good, if that were its only reaction. A product can fall back until its by-product leaves, or until a further step uses it up, which is assumed to take a second. Only the time that a site spends unreacted is counted, unless a reaction's note says otherwise, so a rate can exceed that step's. A reaction with no barrier, whose product lies below the bound molecule, is taken straight from the gas, with no wait as that molecule, so its rate is an upper limit. A layer's group that leaves as a molecule counts as lost only once it's in the gas. The rate includes the wait for a molecule, so it can't exceed the collisions, and methods that all reach that limit may still differ on the barrier. Tunnelling, other conformers and a weakly bound molecule's free gliding are left out, so the spread isn't the whole error. These are single steps on an ideal face, and not rates of growth.", "celsius": [250, 400, 550], "pressures_Pa": {"precursor": 10, "inhibitor": 100, "co-reactant": 100}}, "surfaces": {"oxidised Co": {"is": "wurtzite CoO(0001) with 5.7 bridging OH per nm² (a model of cobalt's native oxide)", "note": "A real native oxide is disordered, has the metal beneath it, and is closer to Co(OH)₂ and rock-salt CoO, whose Co has six bonds. Wurtzite stands in for those because a rock-salt slab had several orbital states within about 0.1 eV, between which repeated runs differed. No Hubbard U is applied to Co.", "slab's_band_edges_from_the_vacuum_eV": {"r²SCAN+rVV10": {"highest_filled": -4.19, "lowest_empty": -3.25}, "HSE06-D3(BJ)": {"highest_filled": -5.26, "lowest_empty": -2.65}}}, "SiO₂": {"is": "amorphous SiO₂ with 4.1 OH per nm²", "note": "This is one patch of 1.5 nm² of one glass, whose sites differ from each other and from other patches'. It has strained small rings, and hollows about 5 Å deep.", "slab's_band_edges_from_the_vacuum_eV": {"r²SCAN+rVV10": {"highest_filled": -8.15, "lowest_empty": -1.93}, "HSE06-D3(BJ)": {"highest_filled": -9.09, "lowest_empty": -1.75}}}}, "precursor_on_the_clean_surfaces": {"oxidised Co": {"cell": "1.40 nm², 120 atoms before the gas, 1×1 k-points and 540 eV", "doubts": ["Some of these results are doubtful; see the notes after them."], "whole_molecule": {"held_by": "1 bond between its Mo and the face's O, 2 bonds between its Cl and the face's Co and 2 hydrogen bonds between its Cl and the face's H", "shortest_distances_Å": {"its Mo to the face's O": 1.74, "its Cl to the face's Co": 2.29, "its Cl to the face's H": 2.28}, "its_most_stretched_bond": "Mo–Cl, by 17%", "bader_charge_of_the_bound_molecule_e": -0.72, "binding_energy_eV": {"r²SCAN+rVV10": -4.48, "rev-vdW-DF2": -4.07, "optB88-vdW": -4.3, "HSE06-D3(BJ)": -4.67, "spread": "0.60 eV (13%)"}, "vibrations": "calculated", "desorption": {"log10_prefactor_per_second_at_400_C": 17.3, "log10_rate_constant_per_second": {"r²SCAN+rVV10": [-24.5, -15.2, -9.3], "rev-vdW-DF2": [-20.5, -12.1, -6.7], "optB88-vdW": [-22.8, -13.8, -8.2], "HSE06-D3(BJ)": [-26.4, -16.6, -10.4], "spread": [5.9, 4.5, 3.7]}}}, "fastest_reaction_by_r²SCAN+rVV10_at_400_C": {"equation": "MoCl₅ → MoCl₄* + Cl*", "doubts": ["Its top is the highest structure on the lowest way through all that DFT's search calculated, and may be no true saddle.", "Some of these results are doubtful; see the notes after them."], "sort": "scission of its Mo–Cl bond", "lengths_at_its_top_Å": {"Mo–Cl, parting": 3.57, "Mo–O, forming": 1.72, "Cl–Co, forming": 2.25}, "bader_charge_of_the_gas's_atoms_at_its_end_e": -1.03, "vibrations": "calculated", "log10_prefactor_per_second_at_400_C": 13.2, "notes_on_the_results": {"doubts": ["An approximate top stands in for its transition state, so its rate is rough. By r²SCAN+rVV10 at 400 °C its product mostly falls back, so its rate rests on the assumed further step, and would be higher if that is quicker.", "Its reaction energy is that of a lower form of the product, to which no way was calculated."]}}, "notes_on_the_results": {"doubts": ["The face has rearranged under the bound molecule, in that 3 of its Co–O and 1 of its O–H bonds parted. The binding includes that, and no barrier to it was searched for."]}}, "SiO₂": {"whole_molecule": {"held_by": "1 bond between its Mo and the face's O and 1 hydrogen bond between its Cl and the face's H", "shortest_distances_Å": {"its Mo to the face's O": 2.28, "its Cl to the face's H": 2.11}, "bader_charge_of_the_bound_molecule_e": -0.04, "binding_energy_eV": {"r²SCAN+rVV10": -1.08, "rev-vdW-DF2": -0.9, "optB88-vdW": -1.18, "HSE06-D3(BJ)": -1.15, "spread": "0.28 eV (26%)"}, "vibrations": "calculated", "desorption": {"log10_prefactor_per_second_at_400_C": 17.6, "log10_rate_constant_per_second": {"r²SCAN+rVV10": [8.3, 10.4, 11.7], "rev-vdW-DF2": [10.0, 11.7, 12.8], "optB88-vdW": [7.4, 9.7, 11.1], "HSE06-D3(BJ)": [7.6, 9.9, 11.3], "spread": [2.6, 2.0, 1.7]}}}, "fastest_reaction_by_r²SCAN+rVV10_at_400_C": {"equation": "O–H* + MoCl₅ → O–MoCl₄* + HCl", "doubts": ["Some of these results are doubtful; see the notes after them."], "sort": "exchange of its Cl with the face's O–H", "lengths_at_its_top_Å": {"O–H, parting": 1.83, "H–Cl, forming": 1.31, "Mo–O, forming": 1.96}, "reaction_energy_with_the_by_product_in_the_gas_eV": {"r²SCAN+rVV10": -0.2, "rev-vdW-DF2": -0.15, "optB88-vdW": -0.4, "HSE06-D3(BJ)": -0.35, "spread": "0.25 eV (125%)"}, "the_same_with_the_product_settled_to_a_lower_form_which_the_rates_do_not_use_eV": {"r²SCAN+rVV10": -0.67, "rev-vdW-DF2": -0.5, "optB88-vdW": -0.65, "HSE06-D3(BJ)": -0.72, "spread": "0.22 eV (33%)"}, "desorption_barrier_of_the_by_product_eV": {"r²SCAN+rVV10": 0.34, "rev-vdW-DF2": 0.31, "optB88-vdW": 0.4, "HSE06-D3(BJ)": 0.37, "spread": "0.09 eV (26%)"}, "vibrations": "calculated", "log10_prefactor_per_second_at_400_C": 13.3, "notes_on_the_results": {"doubts": ["Another proposed path, which might be lower, came to nothing in DFT."]}}, "other_reactions": [{"equation": "MoCl₅ → MoCl₄* + Cl*", "no_result": "DFT followed it, but its top, its product or its rate was unsound, so its values are left out. As calculated it wasn't clearly faster than those that are given, though it might be."}]}}, "inhibitor_on_the_clean_surfaces": {"oxidised Co": {"cell": "1.40 nm², 120 atoms before the gas, 1×1 k-points and 540 eV", "doubts": ["Some of these results are doubtful; see the notes after them."], "whole_molecule": {"held_by": "1 bond between its O and the face's Co and 1 hydrogen bond between its H and the face's O", "shortest_distances_Å": {"its O to the face's Co": 1.99, "its H to the face's O": 1.47}, "its_most_stretched_bond": "O–H, by 8%", "bader_charge_of_the_bound_molecule_e": 0.01, "binding_energy_eV": {"r²SCAN+rVV10": -1.16, "rev-vdW-DF2": -1.08, "optB88-vdW": -1.18, "HSE06-D3(BJ)": -1.13, "spread": "0.10 eV (9%)"}, "vibrations": "calculated", "desorption": {"log10_prefactor_per_second_at_400_C": 16.4, "log10_rate_constant_per_second": {"r²SCAN+rVV10": [6.1, 8.5, 9.9], "rev-vdW-DF2": [6.9, 9.0, 10.4], "optB88-vdW": [5.9, 8.3, 9.8], "HSE06-D3(BJ)": [6.4, 8.7, 10.1], "spread": [1.0, 0.7, 0.6]}}}, "fastest_reaction_by_r²SCAN+rVV10_at_400_C": {"equation": "OH* + EtOH → OEt* + H₂O (one of its paths)", "doubts": ["Its rate, and any one energy for its whole equation, let the by-product leave as the product takes its settled form, which has more bonds to the face. No barrier to that was searched for, so the rate is an upper limit.", "Some of these results are doubtful; see the notes after them."], "sort": "condensation of its O–H with the face's O–H group", "vibrations": "calculated", "notes_on_the_results": {"doubts": ["No barrier was found on the path to its product, so its rate is an upper limit."]}}, "other_reactions": [{"equation": "EtOH → OEt* + H*, by O–H scission", "notes_on_the_results": {"doubts": ["No barrier was found.", "At 400 °C its product mostly falls back."]}}, {"equation": "OH* + EtOH → OEt* + H₂O (one of its paths)", "doubts": ["Some of these results are doubtful; see the notes after them."], "notes_on_the_results": {"doubts": ["It rises to its products, with no saddle.", "Another proposed path, which might be lower, came to nothing in DFT."]}}], "notes_on_the_results": {"doubts": ["The face has rearranged under the bound molecule, in that 1 of its Co–O bonds parted. The binding includes that, and no barrier to it was searched for."]}}, "SiO₂": {"whole_molecule": {"held_by": "1 hydrogen bond between its O and the face's H and 1 hydrogen bond between its H and the face's O", "shortest_distances_Å": {"its O to the face's H": 1.59, "its H to the face's O": 1.91}, "bader_charge_of_the_bound_molecule_e": 0.04, "binding_energy_eV": {"r²SCAN+rVV10": -1.0, "rev-vdW-DF2": -0.98, "optB88-vdW": -1.11, "HSE06-D3(BJ)": -1.01, "ωB97M-V": -0.96, "spread": "0.15 eV (15%)"}, "vibrations": "calculated", "desorption": {"log10_prefactor_per_second_at_400_C": 16.8, "log10_rate_constant_per_second": {"r²SCAN+rVV10": [8.3, 10.2, 11.4], "rev-vdW-DF2": [8.5, 10.4, 11.5], "optB88-vdW": [7.3, 9.4, 10.7], "HSE06-D3(BJ)": [8.2, 10.1, 11.3], "ωB97M-V": [8.7, 10.5, 11.6], "spread": [1.4, 1.1, 0.9]}}}, "fastest_reaction_by_r²SCAN+rVV10_at_400_C": {"equation": "OH* + EtOH → OEt* + H₂O", "doubts": ["Some of these results are doubtful; see the notes after them."], "sort": "condensation of its O–H with the face's O–H group", "lengths_at_its_top_Å": {"O–H, parting": 1.16, "Si–O, forming": 1.79, "H–O, forming": 1.18}, "desorption_barrier_of_the_by_product_eV": "The products lie under 0.1 eV higher apart than where the path ended, which may be a strained state.", "vibrations": "calculated", "log10_prefactor_per_second_at_400_C": 11.5, "notes_on_the_results": {"doubts": ["A stretch of its way has no located saddle, and a higher one may lie there.", "One of its bonds parts where no saddle was located, so its saddle is that of another stage."]}}, "other_reactions": [{"equation": "EtOH → OEt* + H*, by O–H scission, opening one of the face's Si–O bonds", "notes_on_the_results": {"doubts": ["At 400 °C its product mostly falls back.", "A path with a saddle 0.37 eV lower was passed over, for its poorer product or its other stages."]}}]}}, "inhibitor_layers": {"oxidised Co": {"form": "a layer of C₂H₅O from EtOH, held by O–Co bonds, in place of some of the face's OH (EtOH + OH* → C₂H₅O* + H₂O)", "molecules_in_the_cell": 8, "molecules_per_nm2": 5.7, "height_Å": 2.9, "bonds_to_the_face": {"O–Co": {"for_each_molecule": 2.2, "mean_Å": 2.09}}, "share_of_the_face_hidden_from_above": 0.92, "widest_opening_from_above_Å": 1.2, "widest_opening_with_one_missing_Å": 1.7, "energy_of_adding_the_first_eV": {"r²SCAN+rVV10": -0.13, "rev-vdW-DF2": -0.11, "optB88-vdW": -0.17, "HSE06-D3(BJ)": -0.12, "spread": "0.06 eV (46%)"}, "loss_by_heat": {"equation": "C₂H₅O* → C₂H₄O + H*", "doubts": ["Some of these results are doubtful; see the notes after them."], "reaction_energy_with_the_by_product_in_the_gas_eV": {"r²SCAN+rVV10": 2.26, "rev-vdW-DF2": 1.78, "optB88-vdW": 1.92, "HSE06-D3(BJ)": 2.3, "spread": "0.52 eV (23%)"}, "vibrations": "calculated and estimated", "log10_rate_per_molecule_per_second": {"r²SCAN+rVV10": [-0.9, 2.7, 4.6], "rev-vdW-DF2": [-0.1, 2.9, 4.7], "optB88-vdW": [0.6, 3.4, 5.2], "HSE06-D3(BJ)": [-1.3, 2.6, 4.6], "spread": [1.9, 0.8, 0.6]}, "notes_on_the_results": {"doubts": ["Its top has no imaginary vibration among the atoms that were moved, so it's very flat, or needs more of the face to move.", "The layer is crowded, in that its weakest molecule gains up to 0.3 eV less than a lone one in r²SCAN+rVV10. Any one molecule's loss can relieve that, so a fast loss may only thin the layer."]}}}, "SiO₂": {"form": "a layer of C₂H₅O from EtOH, held by O–Si bonds, in place of some of the face's OH (EtOH + OH* → C₂H₅O* + H₂O)", "molecules_in_the_cell": 5, "molecules_per_nm2": 3.4, "height_Å": 2.1, "bonds_to_the_face": {"O–Si": {"for_each_molecule": 1.0, "mean_Å": 1.61}}, "hydrogen_bonds": {"the face's O–H to its O": {"for_each_molecule": 0.2, "mean_Å": 2.04}}, "share_of_the_face_hidden_from_above": 0.62, "widest_opening_from_above_Å": 4.2, "widest_opening_with_one_missing_Å": 4.8, "face's_protons_left_in_the_cell": {"O–H": 1}, "energy_of_adding_the_first_eV": {"r²SCAN+rVV10": -0.2, "rev-vdW-DF2": -0.21, "optB88-vdW": -0.29, "HSE06-D3(BJ)": -0.23, "ωB97M-V": -0.24, "spread": "0.09 eV (45%)"}, "loss_by_heat": {"equation": "C₂H₅O* + H* → EtOH", "doubts": ["Some of these results are doubtful; see the notes after them."], "reaction_energy_with_the_by_product_in_the_gas_eV": {"r²SCAN+rVV10": 2.22, "rev-vdW-DF2": 2.04, "optB88-vdW": 2.22, "HSE06-D3(BJ)": 2.13, "ωB97M-V": 2.23, "spread": "0.19 eV (9%)"}, "vibrations": "calculated", "log10_rate_per_molecule_per_second": {"r²SCAN+rVV10": [-3.4, 0.7, 3.0], "rev-vdW-DF2": [-1.8, 1.7, 3.7], "optB88-vdW": [-3.4, 0.9, 3.3], "HSE06-D3(BJ)": [-2.7, 0.9, 3.1], "ωB97M-V": [-3.6, 0.3, 2.6], "spread": [1.8, 1.4, 1.1]}, "notes_on_the_results": {"doubts": ["Another proposed path, which might be lower, came to nothing in DFT.", "The step C₂H₅O* + H* → EtOH uses up a cell's 1 remaining acidic H, so by itself it can take at most 1 of its 5 molecules, and only thins the layer."]}}, "loss_by_H₂": {"equation": "C₂H₅O* + H₂ → EtOH + H*", "doubts": ["Some of these results are doubtful; see the notes after them."], "reaction_energy_with_the_by_product_in_the_gas_eV": {"r²SCAN+rVV10": 1.33, "rev-vdW-DF2": 1.22, "optB88-vdW": 1.37, "HSE06-D3(BJ)": 1.21, "ωB97M-V": 1.31, "spread": "0.16 eV (12%)"}, "vibrations": "calculated", "log10_rate_per_molecule_per_second": {"r²SCAN+rVV10": [-17.4, -12.7, -9.7], "rev-vdW-DF2": [-16.9, -12.3, -9.4], "optB88-vdW": [-17.4, -12.7, -9.7], "HSE06-D3(BJ)": [-17.2, -12.5, -9.5], "ωB97M-V": [-18.4, -13.4, -10.3], "spread": [1.5, 1.1, 0.9]}, "notes_on_the_results": {"doubts": ["One of its bonds parts where no saddle was located, so its saddle is that of another stage."]}}, "notes_on_the_results": {"doubts": ["By r²SCAN+rVV10 this form wouldn't be taken up in 100 s at 100 Pa and then stay for a second, between 100 and 300 °C, so the layer may not form."]}}}, "precursor_on_a_full_layer": {"SiO₂": {"note": "These take the layer as given, though r²SCAN+rVV10 doesn't show it to stay at 250 or 400 or 550 °C.", "not_searched": ["The clean face's reaction MoCl₅ → MoCl₄* + Cl* wasn't searched here."], "whole_molecule": {"held_by": "no bond or hydrogen bond, going by distances", "shortest_distances_Å": {"its Cl to an inhibitor's H": 2.81}, "height_of_its_Mo_above_the_undisturbed_layer's_highest_heavy_atom_Å": 0.0, "bader_charge_of_the_bound_molecule_e": 0.0, "binding_energy_eV": {"r²SCAN+rVV10": -0.63, "rev-vdW-DF2": -0.55, "optB88-vdW": -0.85, "HSE06-D3(BJ)": -0.81, "spread": "0.30 eV (48%)"}, "vibrations": "estimated", "desorption": {"log10_prefactor_per_second_at_400_C": 16.5, "log10_rate_constant_per_second": {"r²SCAN+rVV10": [11.9, 13.0, "at once"], "rev-vdW-DF2": [12.6, "at once", "at once"], "optB88-vdW": [9.7, 11.2, 12.2], "HSE06-D3(BJ)": [10.1, 11.6, 12.4], "spread": [2.9, null, null]}}}, "fastest_reaction_by_r²SCAN+rVV10_at_400_C": {"equation": "[C₂H₅O]* + MoCl₅ → Cl* + [C₂H₅O]MoCl₄, where the inhibitor's group is in square brackets", "sort": "an attack at the O that anchors the inhibitor, with a ligand going to the face's Si", "lengths_at_its_top_Å": {"Mo–Cl, parting": 2.57, "O–Si, parting": 2.4, "Mo–O, forming": 1.91, "Cl–Si, forming": 2.2}, "reaction_energy_with_the_by_product_in_the_gas_eV": {"r²SCAN+rVV10": -0.01, "rev-vdW-DF2": 0.01, "optB88-vdW": 0.09, "HSE06-D3(BJ)": -0.03, "spread": "0.12 eV"}, "desorption_barrier_of_the_by_product_eV": {"r²SCAN+rVV10": 0.77, "rev-vdW-DF2": 0.71, "optB88-vdW": 1.03, "HSE06-D3(BJ)": 0.89, "spread": "0.32 eV (42%)"}, "vibrations": "calculated and estimated", "log10_prefactor_per_second_at_400_C": 11.1}, "other_reactions": [{"equation": "O–H* + MoCl₅ → O–MoCl₄* + HCl", "doubts": ["Some of these results are doubtful; see the notes after them."], "r²SCAN+rVV10": {"reaction_energy_with_the_by_product_in_the_gas_eV": 0.05}, "notes_on_the_results": {"doubts": ["Other bonds changed too, or an inhibitor was pushed up, and the energies include that."]}}]}}, "precursor_on_a_layer_with_one_molecule_missing": {"oxidised Co": {"note": "These take the layer as given, though r²SCAN+rVV10 doesn't show it to stay at 400 or 550 °C.", "cell": "1.40 nm², with 162 atoms in the slab and its layer, 1×1 k-points and a cutoff of 540 eV", "doubts": ["Some of these results are doubtful; see the notes after them."], "whole_molecule": {"held_by": "the charge that it has traded with the surface, with no bond or hydrogen bond, going by distances", "shortest_distances_Å": {"its Cl to the face's Co": 3.05}, "height_of_its_Mo_above_the_undisturbed_layer's_highest_heavy_atom_Å": 1.7, "bader_charge_of_the_bound_molecule_e": -0.86, "binding_energy_eV": {"r²SCAN+rVV10": -1.59, "rev-vdW-DF2": -1.08, "optB88-vdW": -1.34, "HSE06-D3(BJ)": -1.2, "spread": "0.51 eV (32%)"}, "vibrations": "estimated", "desorption": {"log10_prefactor_per_second_at_400_C": 16.2, "log10_rate_constant_per_second": {"r²SCAN+rVV10": [2.3, 5.5, 7.4], "rev-vdW-DF2": [7.2, 9.2, 10.5], "optB88-vdW": [4.7, 7.3, 8.9], "HSE06-D3(BJ)": [6.0, 8.3, 9.8], "spread": [4.9, 3.7, 3.1]}}}, "fastest_reaction_by_r²SCAN+rVV10_at_400_C": {"equation": "[C₂H₅O]* + MoCl₅ → Cl* + [C₂H₅O]MoCl₄, where the inhibitor's group is in square brackets", "doubts": ["Some of these results are doubtful; see the notes after them."], "sort": "an attack at the O that anchors the inhibitor, with a ligand going to the face's Co", "lengths_at_its_top_Å": {"Mo–Cl, parting": 2.56, "Mo–O, forming": 2.82, "Cl–Co, forming": 2.46}, "reaction_energy_with_the_by_product_in_the_gas_eV": {"r²SCAN+rVV10": -1.2, "rev-vdW-DF2": -1.2, "optB88-vdW": -1.12, "HSE06-D3(BJ)": -1.36, "spread": "0.24 eV (20%)"}, "vibrations": "estimated", "notes_on_the_results": {"doubts": ["Its saddle wasn't followed down to the reactants and the products.", "In r²SCAN+rVV10 the precursor's Mo has a moment of 1.9 in the reaction's top, against 0.8 in the gas, and the cell's gap has closed. So it has probably traded an electron with the face, which semilocal functionals make too easy."]}}, "other_reactions": [{"equation": "MoCl₅ → its products* (Mo–Cl parted)", "doubts": ["Some of these results are doubtful; see the notes after them."], "notes_on_the_results": {"doubts": ["No barrier was found.", "At 400 °C its product mostly falls back.", "That nothing hinders its way from the gas is the learned potential's finding alone.", "In r²SCAN+rVV10 the precursor's Mo has a moment of 1.6 in the products on the surface, against 0.8 in the gas, and the cell's gap has closed. So it has probably traded an electron with the face, which semilocal functionals make too easy."]}}], "notes_on_the_results": {"doubts": ["The whole precursor binds more strongly once it has entered between the inhibitors, which is listed as a reaction.", "The bound precursor is partly or wholly an ion, with no bond to the face or the layer. Such ions repel, so this binding holds only for about one to a cell, and doesn't show that they would fill the sites.", "The search took the layer to a lower form. Relaxed alone in r²SCAN+rVV10, it lies 0.08 eV lower for the bound precursor, and that energy counts from it. No barrier to the layer's change was calculated."]}}, "SiO₂": {"note": "These take the layer as given, though r²SCAN+rVV10 doesn't show it to stay at 250 or 400 or 550 °C.", "not_searched": ["The clean face's reaction MoCl₅ → MoCl₄* + Cl* wasn't searched here."], "whole_molecule": {"held_by": "bonding of its Mo to the face's O", "shortest_distances_Å": {"its Mo to the face's O": 2.25}, "height_of_its_Mo_above_the_undisturbed_layer's_highest_heavy_atom_Å": 1.5, "bader_charge_of_the_bound_molecule_e": -0.09, "binding_energy_eV": {"r²SCAN+rVV10": -1.08, "rev-vdW-DF2": -0.94, "optB88-vdW": -1.16, "HSE06-D3(BJ)": -1.12, "spread": "0.22 eV (20%)"}, "vibrations": "estimated", "desorption": {"log10_prefactor_per_second_at_400_C": 17.6, "log10_rate_constant_per_second": {"r²SCAN+rVV10": [7.7, 9.9, 11.3], "rev-vdW-DF2": [9.0, 11.0, 12.2], "optB88-vdW": [6.9, 9.3, 10.8], "HSE06-D3(BJ)": [7.4, 9.7, 11.1], "spread": [2.1, 1.7, 1.4]}}}, "other_reactions": [{"equation": "[C₂H₅O]* + MoCl₅ → Cl* + [C₂H₅O]MoCl₄, where the inhibitor's group is in square brackets", "r²SCAN+rVV10": {"reaction_energy_with_the_by_product_in_the_gas_eV": -0.03}}]}}, "run_times": {"about": "Measured hours of all the calculations that this pair draws on, most of which other records share. A card is a GPU.", "programs": ["dft", "dft", "PET-MAD-S 1.6.0", "PET-OMat-S 1.0.0", "dft-python", "simple-dftd3 1.7"], "r²SCAN+rVV10": {"core_hours": 2221.58, "card_hours": 3.55}, "rev-vdW-DF2": {"core_hours": 138.09}, "optB88-vdW": {"core_hours": 152.04}, "HSE06-D3(BJ)": {"core_hours": 757.2, "card_hours": 0.43}, "ωB97M-V": {"core_hours": 0.88, "card_hours": 0.2}, "searches, and other runs": {"core_hours": 876.2, "card_hours": 0.38}}}